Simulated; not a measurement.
{"formula": "Yb(BH4)2", "space_group": "P4_2/m", "property": "refractive index and optical absorption", "method": {"name": "r²SCAN with spin–orbit coupling, by independent particles, with the shift that would give HSE06's gap without the coupling, and without excitons, local fields or phonons", "program": "dft", "known_error": "We have no test on compounds of ytterbium, and in our tests on 54 other crystals with direct gaps over 1.2 eV, it missed the refractive index measured below the gap by 3% on average."}, "notes": ["Each transition is smeared by 0.1 eV, which limits how well an onset is placed.", "HSE06 puts ytterbium's filled 4f levels too high, so a gap that starts from them is too narrow, and far too narrow with the coupling.", "The remaining notes are on the crystal's structure and ground state.", "r²SCAN binds trivalent Yb too weakly, by about 0.6 eV for each Yb atom beyond its usual error, and divalent YbCl₂ by 0.4, in our tests against measurement.", "r²SCAN puts ytterbium's filled 4f states too high, so the real gap may be much wider than r²SCAN's.", "With spin–orbit coupling a gap in r²SCAN is usually too narrow, so it needn't be nearer the real one than the gap without."], "caution": "Some of these results are doubtful; see the notes after them.", "values": {"refractive_index_at_long_wavelengths": 1.83, "electronic_permittivity": 3.33, "refractive_index_at_589_nm": 1.92, "refractive_index_at_589_nm_by_polarisation": {"across c": 1.9, "along c": 1.95}, "birefringence_at_long_wavelengths": 0.041, "birefringence_at_589_nm": 0.056, "abbe_number": 8.5, "onset_of_direct_absorption_at_1_per_μm_eV": 2.91, "onset_above_band_gap_eV": 0.05, "onset_of_direct_absorption_at_10_per_μm_eV": 3.1, "direct_absorption_at_589_nm_per_μm": 0, "efficiency_of_an_ideal_solar_cell_0.5_μm_thick_by_direct_absorption_percent": 5.6}, "structure": {"cell": {"a": 6.632, "c": 4.323}, "sites": [["Yb", "2c", 0, 0.5, 0], ["B", "4j", 0.2769, 0.1855, 0], ["H", "4j", 0.0943, 0.1701, 0], ["H", "4j", 0.3354, 0.0115, 0], ["H", "8k", 0.2763, 0.6638, 0.2707]], "relaxed_in": "r²SCAN", "starting_structure": "a calculated one from the Open Quantum Materials Database"}, "ground_state": {"method": "r²SCAN", "program": "dft", "energy_above_hull_meV_per_atom": 14, "magnetic_order": "none"}, "notes_on_the_results": {"notes": ["The shift to HSE06's gap, of 2.27 eV, is probably set by d or f levels. It would then be false for the other transitions, and this spectrum far from the real one.", "Every transition is moved up by 2.27 eV, which without the coupling would make the least direct gap 3.40 eV, as in HSE06. The coupling narrows r²SCAN's least direct gap by 0.52 eV, to 0.62 eV, which the shift makes 2.89 eV. It narrows r²SCAN's band gap by 0.50 eV, and the same change turns the 3.36 eV in HSE06 into 2.86 eV.", "The polarisations' onsets lie close together: their spread, from where one reaches 1 per μm to where all do, is 0.03 eV.", "Up to 10 eV, the mean ε₂, smoothed by 0.1 eV, has peaks of 2.7 at 3.4 eV, 1.7 at 4.8 eV, 0.60 at 5.9 eV and 2.8 at 9.1 eV.", "Sunlight (AM1.5G) offers 2.7 mA/cm² above the band gap of 2.86 eV, of which a film 500 nm thick on a mirror, with no reflection at its front, absorbs 2.4. With only the radiative loss of a perfect absorber with that gap, a film's efficiency would be 5.6%. That is as uncertain as the absorption near the edge.", "Without the coupling, by the same functional and shift, absorption would reach 1 per μm at 3.45 eV, which is 0.09 eV above its band gap of 3.36 eV; the index at 589 nm would be 1.84; the Abbe number would be 15.9; a film's efficiency would be 1.5%.", "The shift exceeds the unshifted direct gap with the coupling, so the strength of the absorption near the edge is uncertain. r²SCAN misplaces the f levels of Yb, so the transitions from or to them are unreliable.", "The remaining notes are on the crystal's structure and ground state.", "The crystal's relaxation began in space group P-4 with 22 atoms in the primitive cell, and ended within 0.03 Å of the higher symmetry of space group P4_2/m.", "The crystal lies 14 meV per atom above another structure of this formula, one built by analogy with a form of CaB₂H₈, in space group C2/c."]}, "run_times": {"this_property": ["r²SCAN single point, 2 runs (22 atoms): 11 s (48 k-points) and 23 s (192 k-points) on 4 vCPUs (Intel Xeon).", "HSE06 single point with band energies (22 atoms, 108 k-points, bands at 6 k-points): 2.3 min on 16 vCPUs (Intel Xeon).", "r²SCAN+SOC single point with band energies (22 atoms, 48 k-points, with a search for the band edges over many further k-points): 8 s on 16 vCPUs (Intel Xeon).", "r²SCAN+SOC single point with independent-particle optics (22 atoms, 216 k-points, 5,832-point k-mesh for the optics, 120 empty bands): 30 min on 32 vCPUs (Intel Xeon).", "r²SCAN single point with independent-particle optics (22 atoms, 216 k-points, 5,832-point k-mesh for the optics, 98 bands): 1.8 min on 16 vCPUs (Intel Xeon).", "r²SCAN single point with independent-particle optics (22 atoms, 90 k-points, 45-point k-mesh for the optics, 98 bands, k·p interpolation between the k-points): 69 s on 4 vCPUs (Intel Xeon).", "Together these used 17 vCPU-hours."]}}